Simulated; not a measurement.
{"formula": "MgCoF4", "space_group": "I-42m", "property": "band gap and magnetic moments under pressure", "method": {"name": "r²SCAN+U (U = 2.3 eV on Co), from cells of slightly less and more volume with the shape and atoms relaxed, at 0 K", "program": "dft", "known_error": "In our tests of r²SCAN on nine mostly stiff crystals without moments, the gap's dE/d ln V was on average 1.0 eV from the measured one and its dE/dP 7 meV per GPa, though a soft crystal's error per GPa can be many times that, and those tests say nothing of a magnet's slopes."}, "notes": ["The remaining notes are on the crystal's structure and ground state.", "In our tests on five chlorides and bromides, the gap in r²SCAN with a U was up to 1.5 eV too narrow. We have tested no fluoride, whose gap may be several eV too narrow.", "r²SCAN+U can choose the wrong magnetic order, or give one to a crystal that really has none."], "caution": "Some of these results are doubtful; see the notes after them.", "values": {"gap_slope_with_pressure_meV_per_GPa": null, "gap_slope_with_log_volume_eV": null, "least_direct_gap_slope_with_log_volume_eV": null, "log_moment_slope_with_log_volume": 0.0, "hydrostatic_bulk_modulus_GPa": 79.2}, "structure": {"cell": {"a": 4.953, "c": 10.457}, "sites": [["Mg", "4c", 0, 0.5, 0], ["Co", "4e", 0, 0, 0.2251], ["F", "8i", 0.2243, 0.2243, 0.0856], ["F", "8i", 0.2275, 0.2275, 0.343]], "relaxed_in": "r²SCAN+U (U = 2.3 eV on Co)", "starting_structure": "a calculated one from the Alexandria database"}, "ground_state": {"method": "r²SCAN+U", "program": "dft", "energy_above_hull_meV_per_atom": 81, "band_gap_eV": 4.32, "magnetic_order": "antiferromagnetic"}, "notes_on_the_results": {"notes": ["With 2% less and more volume (steps of 0.02 in ln V), and the shape and atoms relaxed, in the same magnetic order, the pressure changes by +1.64 and −1.53 GPa, which is a bulk modulus of 79.2 GPa. Each 1% of volume changes a by 0.20% and c by 0.59%.", "The r²SCAN+U gap changes by +58 meV when squeezed and by −44 meV when stretched. Those make no single slope. The squeezed side alone gives a dE/d ln V of −2.91 eV and the stretched side −2.21, and neither counts as a result.", "The least direct gap changes by +53 meV when squeezed and by −41 meV when stretched. Those make no single slope. The squeezed side alone gives a dE/d ln V of −2.67 eV and the stretched side −2.05, and neither counts as a result.", "The integral of the spin density's size, which is 0.49 μB per atom, changes by −0.01% when squeezed and by 0.00% when stretched, so d ln m/d ln V is 0.00.", "Its elastic constants didn't settle whether the structure is mechanically stable, and these results are for it with its symmetry kept.", "The remaining notes are on the crystal's structure and ground state.", "Another structure of this formula, one from Alexandria in space group I4_1md, lies 79 meV per atom below the crystal."]}, "run_times": {"this_property": ["r²SCAN+U relaxation in a fixed cell, 5 runs (12 atoms, 288 k-points, spin-polarised): from 13 s (2 steps) to 33 s (4 steps) on 16 vCPUs, summing to 2.4 min.", "r²SCAN+U single point with band energies, 3 runs (12 atoms, 288 k-points, spin-polarised): from 16 s to 20 s (both of those: bands at 36 k-points) on 16 vCPUs (Intel Xeon), summing to 55 s.", "Together these used 52 vCPU-minutes."]}}